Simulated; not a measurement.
{"formula": "Ag2NiAlF7", "space_group": "Imma", "property": "phonon spectrum", "method": {"name": "harmonic phonons by finite displacements in r²SCAN+U", "program": "Our DFT code for the forces and phonopy 4.13 for the interpolation, with our own scripts for the force constants and sums", "known_error": "In our tests of r²SCAN, 11 of 136 crystals with a measured structure had an imaginary mode, and in 7 crystals whose lowest mode was at 20i to 73i cm⁻¹, VASP's lay within 9 cm⁻¹ of it."}, "notes": ["The force constants are from frozen waves at 5 distinct wavevectors, on a superlattice that is at least 14 Å across.", "The LO–TO splitting is from Born charges and ε∞ found by perturbation theory in our DFT code with PBEsol+U, on the crystal as relaxed in PBEsol+U, with a U of 6.2 eV on Ni, so the longitudinal modes and the highest frequency are less sure than the rest.", "The optical frequencies at Γ are without the shift of the longitudinal modes.", "The zone's boundary is listed only where a wave doubles the cell.", "The dispersion's lines are in the reciprocal axes of the conventional cell, and run from Γ up to the wave that doubles the primitive cell. A point with * is interpolated, which is least sure for the lowest branches, and can make a real mode imaginary. At ζ = 0 the longitudinal modes have their shift for that direction.", "A negative frequency is an imaginary one.", "Wavevectors q are in the reciprocal axes of the conventional cell. After ≡ comes the shortest equivalent one.", "The remaining notes are on the crystal's structure and ground state.", "In our tests on five chlorides and bromides, the gap in r²SCAN with a U was up to 1.5 eV too narrow. We have tested no fluoride, whose gap may be several eV too narrow.", "r²SCAN+U can choose the wrong magnetic order, or give one to a crystal that really has none."], "caution": "Some of these results are doubtful; see the notes after them.", "structure": {"cell": {"a": 7.191, "b": 10.039, "c": 7.599}, "sites": [["Ag", "4a", 0, 0, 0], ["Ag", "4c", 0.25, 0.25, 0.25], ["Ni", "4d", 0.25, 0.25, 0.75], ["Al", "4b", 0, 0, 0.5], ["F", "4e", 0, 0.25, 0.8633], ["F", "8h", 0, 0.0877, 0.2902], ["F", "16j", 0.1807, 0.111, 0.5733]], "relaxed_in": "r²SCAN+U (U = 2.4 eV on Ni)", "starting_structure": "a calculated one from the Materials Project"}, "values": {"has_imaginary_modes": true, "most_imaginary_frequency_cm-1": -22, "most_imaginary_at": "q = (1/2, 0, 1/2)", "highest_frequency_cm-1": 681, "optical_frequencies_at_gamma_cm-1": [-13, -4, 14, 46, 53, 54, 67, 70, 72, 72, 90, 90, 108, 114, 142, 142, 148, 153, 155, 155, 157, 160, 178, 188, 194, 194, 208, 212, 229, 235, 235, 253, 258, 263, 281, 282, 299, 300, 328, 335, 339, 341, 347, 367, 369, 390, 397, 408, 423, 428, 443, 445, 457, 461, 540, 543, 544, 582, 599, 603, 605, 614, 618], "highest_longitudinal_frequency_at_gamma_cm-1": 674, "frequencies_at_zone_boundary_cm-1": {"q = (1/2, 0, 1/2)": [-22, 9, 17, 42, 45, 49, 57, 58, 67, 76, 82, 83, 89, 105, 107, 109, 125, 135, 142, 144, 147, 148, 160, 161, 174, 176, 181, 190, 207, 214, 221, 230, 234, 253, 258, 261, 275, 296, 297, 300, 301, 304, 323, 332, 339, 349, 359, 366, 387, 398, 408, 410, 440, 440, 452, 458, 461, 518, 544, 569, 591, 592, 606, 615, 618, 681], "q = (0, 0, 1) ≡ (0, 1, 0)": [-16, 16, 23, 36, 44, 52, 62, 62, 64, 78, 85, 86, 92, 103, 105, 120, 125, 132, 135, 146, 150, 157, 164, 165, 170, 171, 176, 211, 215, 228, 228, 242, 244, 249, 252, 258, 259, 267, 300, 313, 314, 314, 318, 325, 342, 353, 368, 380, 381, 408, 414, 417, 419, 421, 436, 449, 469, 482, 533, 573, 587, 601, 602, 604, 664, 677], "q = (0, 1/2, 1/2)": [-4, 22, 25, 34, 37, 52, 53, 56, 61, 62, 70, 88, 92, 108, 118, 120, 123, 124, 130, 143, 154, 157, 158, 163, 169, 171, 196, 201, 207, 218, 220, 223, 223, 247, 250, 259, 265, 275, 301, 310, 315, 318, 320, 326, 343, 353, 367, 382, 392, 398, 405, 415, 424, 430, 440, 462, 476, 493, 554, 568, 590, 602, 614, 617, 639, 645], "q = (1/2, 1/2, 0)": [7, 7, 47, 47, 53, 53, 55, 55, 71, 71, 83, 83, 96, 96, 112, 112, 121, 121, 130, 130, 151, 151, 160, 160, 179, 179, 182, 182, 210, 210, 234, 234, 244, 244, 254, 254, 285, 285, 298, 298, 314, 314, 318, 318, 340, 340, 363, 363, 398, 398, 408, 408, 438, 438, 464, 464, 482, 482, 548, 548, 596, 596, 608, 608, 654, 654]}, "dispersion_cm-1": {"(ζ, 0, 0)": {"ζ = 0": [-12, -4, 0, 0, 0, 14, 46, 53, 54, 67, 71, 72, 72, 90, 90, 114, 116, 142, 142, 148, 153, 155, 155, 157, 160, 178, 188, 194, 208, 212, 217, 229, 235, 246, 253, 258, 270, 281, 282, 299, 300, 328, 335, 339, 341, 347, 367, 369, 390, 397, 408, 423, 428, 443, 451, 461, 491, 540, 543, 544, 582, 599, 603, 605, 614, 674], "ζ = 1/2*": [-21, -6, 12, 39, 50, 57, 61, 67, 69, 69, 80, 83, 88, 105, 109, 112, 113, 116, 134, 139, 144, 158, 162, 165, 168, 187, 189, 192, 203, 214, 215, 230, 243, 249, 250, 259, 286, 295, 299, 300, 300, 306, 329, 331, 334, 344, 361, 366, 391, 392, 408, 414, 435, 456, 456, 459, 471, 499, 538, 557, 592, 593, 603, 613, 641, 673], "ζ = 1": [-16, 16, 23, 36, 44, 52, 62, 62, 64, 78, 85, 86, 92, 103, 105, 120, 125, 132, 135, 146, 150, 157, 164, 165, 170, 171, 176, 211, 215, 228, 228, 242, 244, 249, 252, 258, 259, 267, 300, 313, 314, 314, 318, 325, 342, 353, 368, 380, 381, 408, 414, 417, 419, 421, 436, 449, 469, 482, 533, 573, 587, 601, 602, 604, 664, 677]}, "(0, ζ, 0)": {"ζ = 0": [-13, -4, 0, 0, 0, 14, 52, 53, 54, 67, 70, 72, 72, 90, 104, 108, 114, 142, 142, 153, 154, 155, 155, 157, 160, 178, 188, 194, 194, 212, 219, 229, 235, 237, 253, 258, 263, 281, 282, 300, 328, 335, 339, 339, 341, 347, 367, 371, 390, 397, 412, 423, 428, 443, 445, 457, 461, 540, 544, 549, 582, 603, 605, 614, 618, 662], "ζ = 1/2*": [-13, 14, 28, 42, 46, 49, 52, 55, 66, 66, 70, 77, 91, 98, 110, 125, 128, 129, 131, 139, 148, 153, 154, 156, 167, 176, 190, 197, 212, 221, 224, 229, 229, 245, 251, 259, 264, 279, 299, 300, 319, 324, 326, 328, 345, 358, 368, 370, 401, 404, 407, 412, 418, 430, 443, 455, 469, 504, 539, 560, 591, 596, 604, 611, 644, 669], "ζ = 1": [-16, 16, 23, 36, 44, 52, 62, 62, 64, 78, 85, 86, 92, 103, 105, 120, 125, 132, 135, 146, 150, 157, 164, 165, 170, 171, 176, 211, 215, 228, 228, 242, 244, 249, 252, 258, 259, 267, 300, 313, 314, 314, 318, 325, 342, 353, 368, 380, 381, 408, 414, 417, 419, 421, 436, 449, 469, 482, 533, 573, 587, 601, 602, 604, 664, 677]}, "(0, 0, ζ)": {"ζ = 0": [-13, 0, 0, 0, 14, 28, 46, 54, 59, 67, 70, 72, 73, 90, 90, 108, 122, 142, 142, 148, 153, 155, 155, 160, 166, 178, 192, 194, 194, 208, 212, 229, 235, 235, 258, 259, 263, 281, 282, 299, 304, 328, 335, 339, 346, 347, 369, 385, 390, 397, 408, 428, 429, 443, 445, 457, 461, 540, 543, 582, 587, 599, 605, 614, 618, 637], "ζ = 1/2*": [-5, 27, 27, 37, 44, 45, 49, 55, 61, 63, 65, 89, 105, 110, 114, 115, 118, 120, 121, 145, 154, 156, 157, 160, 170, 188, 195, 203, 208, 214, 219, 222, 223, 245, 246, 254, 267, 282, 302, 303, 305, 324, 326, 333, 336, 357, 364, 382, 394, 399, 400, 416, 426, 437, 443, 455, 461, 508, 545, 586, 591, 595, 607, 609, 644, 648], "ζ = 1": [-16, 16, 23, 36, 44, 52, 62, 62, 64, 78, 85, 86, 92, 103, 105, 120, 125, 132, 135, 146, 150, 157, 164, 165, 170, 171, 176, 211, 215, 228, 228, 242, 244, 249, 252, 258, 259, 267, 300, 313, 314, 314, 318, 325, 342, 353, 368, 380, 381, 408, 414, 417, 419, 421, 436, 449, 469, 482, 533, 573, 587, 601, 602, 604, 664, 677]}}, "density_of_states": {"bin_width_cm-1": 40, "percent_of_modes": [4, 11, 8, 10, 8, 8, 6, 8, 6, 5, 6, 6, 1, 2, 4, 4, 2, 0], "percent_imaginary": 1.2}, "mean_frequency_cm-1": null, "zero_point_energy_meV_per_atom": null, "vibrational_entropy_J_per_K_mol_atoms": null, "isochoric_heat_capacity_J_per_K_mol_atoms": null}, "ground_state": {"method": "r²SCAN+U", "program": "our DFT code", "energy_above_hull_meV_per_atom": 1, "magnetic_order": "antiferromagnetic"}, "notes_on_the_results": {"notes": ["There are imaginary modes at 4 of the 5 wavevectors that were calculated. The lowest calculated mode is 22i cm⁻¹ at q = (1/2, 0, 1/2). It has 50% of its kinetic energy on F and 49% on Ag. F moves furthest. So the crystal would probably distort at 0 K, unless zero-point motion prevents it. Heat can make such a structure stable, which harmonic phonons can't show.", "The sums over the modes don't count as values, since they need every mode to be real. With every imaginary mode, which is 1.2% of all, taken as a real one of the same size, the sums over the zone give a mean frequency of 269 cm⁻¹, a zero-point energy of 50.1 meV per atom, and at 298 K an entropy of 28.7 and a heat capacity of 21.0 J/(K·mol of atoms).", "The forces are those of its calculated antiferromagnetic order at 0 K."]}, "run_times": {"this_property": ["Our DFT code, r²SCAN+U single point, 93 runs (spin-polarised): from 24 s (22 atoms, 128 k-points) to 2.1 min (44 atoms, 64 k-points) on 16 vCPUs (AMD EPYC), summing to 2.1 h.", "Our DFT code, PBEsol+U single point (22 atoms, 45 k-points, spin-polarised): 20 s on 4 vCPUs (AMD EPYC).", "Our DFT code, PBEsol+U single point (22 atoms, 144 k-points, spin-polarised): 18 s on 16 vCPUs (AMD EPYC).", "Our DFT code, PBEsol+U relaxation (22 atoms, 45 k-points, spin-polarised, 5 steps): 15 s on 16 vCPUs (AMD EPYC).", "Our DFT code, PBEsol+U single point with band energies, 2 runs (22 atoms, 144 k-points, spin-polarised): 18 s (bands at 15 k-points) and 27 s (bands at 78 k-points) on 16 vCPUs (AMD EPYC).", "Our DFT code, PBEsol+U DFPT permittivity and Born charges with their ground state (22 atoms, 72 k-points, further k-points of its own for the field's response, spin-polarised): 2.4 min on 16 vCPUs (AMD EPYC).", "phonopy, phonon spectrum and thermal properties from given force constants (22 atoms): 8 s on 4 vCPUs (AMD EPYC).", "phonopy, phonon density of states from given force constants (22 atoms): 4 s on 4 vCPUs (AMD EPYC).", "phonopy, phonon dispersion from given force constants (22 atoms): 2 s on 4 vCPUs (AMD EPYC).", "Together these used 35 vCPU-hours."]}}